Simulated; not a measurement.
{"material": "amorphous SiO₂/largely crystalline HfO₂ with an oxide layer of 75% Al and 25% Ce", "family": "dipole layers between amorphous silica and largely crystalline hafnia", "design": {"dopant": "Al", "codopant": "Ce", "share": 25}, "added_cations_1e14_per_cm2": {"Al": 5.44, "Ce": 1.81}, "method": "Learned potentials made this structure. NEP89 quenched the two films, and PET-MAD relaxed them, and then, with every mass set to 25 u, melted the middle of the stack at 5000 K, held it at 3200 K for 4.5 ps, cooled it to 1400 K in 9 ps and then to 100 K, and relaxed it. r²SCAN at 500 eV (PAW, Γ point, dipole correction) then relaxed it for up to 12 steps, towards 0.12 eV/Å. Atoms tagged 0 stayed where the potentials put them, and those tagged 2 moved as one body. The undoped stacks' and crystalline oxides' values were calculated beforehand in the DFT code, with the same PAW files. A threshold shift is the vacuum step of a blank, which is the same stack with a layer of HfO₂, less this stack's.", "check_against_measurements": "This method missed its check: for six elements, differences between mean shifts were 0.32 V off, where 0.25 was allowed and predicting no change gives 0.44. That supports a large change's direction, and not its size. The other quantities are unchecked. Measured with Al alone, in other stacks: +40 mV for each 10¹⁴/cm² (Suarez-Segovia et al., IEEE Electron Device Letters), and +0.12 V for 0.56 nm of its oxide (Zheng et al., IEEE Transactions on Electron Devices, 2022). No measured shift was compared for Ce.", "limits": "There is no silicon channel, gate metal or fixed charge, and the layer was put at the interface by hand. The potentials have no explicit long-range electrostatics. PET-MAD's energies favour large dipoles more than r²SCAN's do, so it probably exaggerates differences between layers. The slab's free faces can set its gap. The melt's height is fixed by an assumed volume for each oxide, which the added thickness mostly repeats.", "note": "This is one small glass. Its step scatters from glass to glass by 0.6 to 1.2 V, depending on the layer, so only the mean of many is a prediction. A state's shares are as the DFT code divides it among the atoms, and another division would give other shares.", "zero_of_the_shifts": "The blank only adds HfO₂ to HfO₂, which should shift nothing, yet its vacuum step lies 0.26 ± 0.05 V from that of the stack with no layer, for an unknown cause. So the zero of these shifts is unsure by about that much, and those from the blank were mostly more negative than the measured ones. This layer's mean shift is negative from the blank and positive from the stack with no layer, so the calculation doesn't show which way it moves a threshold.", "threshold_shift_of_all_cells_V": {"mean": -0.021, "standard_error": 0.073, "cells": 122, "mean_from_the_stack_with_no_layer": 0.248}, "r2SCAN": {"vacuum_step_hafnia_less_silica_eV": -0.791, "slab_gap_eV": 1.52, "highest_filled_state_shares": {"O": 0.95, "Si": 0.0, "Hf": 0.04, "Ce": 0.0, "Al": 0.01}, "lowest_empty_state_shares": {"O": 0.03, "Si": 0.0, "Hf": 0.0, "Ce": 0.97, "Al": 0.0}, "threshold_shift_V": -0.911, "largest_force_left_eV_per_angstrom": 0.117, "dopants": {"Al": {"effective_coordination_number": 4.27, "oxygen_bond_angstrom": 1.799, "share_of_its_oxygens_on_Si": 0.11, "share_of_its_oxygens_on_Hf": 0.84}, "Ce": {"effective_coordination_number": 3.97, "oxygen_bond_angstrom": 2.185, "share_of_its_oxygens_on_Si": 0.12, "share_of_its_oxygens_on_Hf": 0.75}}, "Si_O_Si_bridges": 45, "oxygens_on_one_Si": 6, "O_O_bonds": 0}, "structure_from_the_learned_potentials": {"cell_angstrom": [10.5, 10.5, 29.0], "elements": "O O O O O Si Si Si Si O Si Si O O O O O O O O Si Si O O Si Si O O O O Si O O Si Si O O Si O O Si Si Si Si O Si O O O O O O Si Si O O O Si O O O O O Si O O O O O Si O O Hf O Hf Hf Hf Hf O O O O O O O O O O O Hf O O O O O O O O O O O O O O Hf Hf Hf O O O O O Hf Hf Hf O O O O O Hf Hf Hf Hf Hf Hf O Hf O Hf Hf O O O O O Hf Hf O O Hf O O O Ce O O Al Al O O O Al O O Al Ce O O Al Al O O O O", "tags": "011010011110010011100101011000111100001111111011100001110000000000111001221111211121211221222121121212211212212121211212122122221122111121222112111111111111111111111", "positions_angstrom": [[1.5, 6.109, 8.81], [4.478, 2.719, 12.291], [10.27, 8.071, 13.056], [9.453, 1.032, 5.484], [7.122, 10.485, 16.294], [4.208, 8.184, 6.489], [9.647, 2.476, 6.278], [9.366, 4.164, 10.805], [0.597, 7.972, 11.671], [3.762, 9.578, 10.71], [6.919, 4.465, 9.68], [3.072, 6.487, 8.677], [7.533, 4.379, 8.18], [3.365, 1.941, 14.726], [8.498, 3.562, 5.865], [2.8, 2.696, 7.803], [1.359, 9.377, 11.413], [10.254, 2.875, 11.158], [7.531, 6.974, 13.035], [9.347, 2.106, 7.842], [7.524, 4.675, 6.594], [4.174, 1.575, 13.385], [7.769, 8.031, 7.922], [3.655, 5.048, 12.0], [6.704, 9.218, 7.952], [0.001, 6.567, 9.126], [8.97, 5.03, 12.134], [3.265, 4.152, 5.718], [8.193, 6.123, 6.209], [9.105, 8.671, 5.682], [2.526, 10.461, 11.246], [2.231, 1.166, 10.147], [9.243, 0.642, 10.026], [4.952, 4.143, 11.751], [9.963, 10.041, 5.995], [0.976, 9.902, 5.476], [5.645, 8.907, 6.767], [2.952, 1.328, 8.667], [5.97, 0.401, 11.199], [4.913, 6.393, 15.145], [7.477, 5.717, 12.08], [6.847, 0.573, 12.534], [9.505, 1.436, 11.456], [3.19, 6.564, 11.68], [9.852, 5.149, 9.613], [2.338, 2.895, 6.246], [8.049, 1.61, 12.23], [3.662, 6.774, 10.146], [7.139, 5.902, 10.471], [3.351, 7.867, 7.842], [0.69, 3.065, 6.114], [9.98, 10.101, 7.617], [4.397, 5.188, 6.357], [5.056, 10.234, 10.045], [5.928, 9.093, 9.352], [6.225, 4.754, 12.634], [5.934, 4.643, 6.154], [2.359, 10.478, 6.091], [3.961, 5.355, 7.925], [3.424, 9.337, 5.669], [2.252, 0.192, 7.723], [2.692, 1.472, 5.496], [4.458, 0.77, 8.931], [8.807, 7.499, 6.815], [10.143, 7.243, 7.679], [4.354, 6.725, 5.742], [10.243, 7.657, 10.307], [7.965, 3.453, 10.369], [5.428, 4.009, 10.174], [9.003, 0.622, 8.399], [7.481, 0.161, 7.969], [3.785, 7.578, 12.736], [3.927, 5.013, 23.096], [5.077, 3.262, 23.52], [6.3, 5.032, 15.486], [7.298, 1.994, 15.613], [0.956, 8.256, 15.93], [8.561, 8.366, 14.041], [10.327, 3.272, 23.524], [5.357, 5.361, 17.437], [7.898, 3.867, 14.826], [3.074, 3.977, 16.846], [2.635, 3.27, 23.471], [1.372, 10.326, 19.91], [5.397, 5.014, 21.706], [1.206, 3.389, 19.918], [7.432, 7.758, 15.632], [5.396, 8.515, 21.704], [10.323, 10.271, 23.519], [5.962, 8.694, 19.109], [7.882, 10.269, 23.47], [7.924, 8.519, 21.512], [5.398, 1.517, 21.702], [1.632, 9.878, 14.976], [2.632, 10.267, 23.467], [4.0, 9.473, 19.237], [9.936, 6.795, 16.03], [2.676, 1.522, 21.512], [0.596, 4.697, 17.835], [2.674, 8.521, 21.507], [9.321, 1.821, 15.647], [5.074, 10.266, 23.517], [5.072, 6.764, 23.519], [7.958, 8.556, 18.016], [6.811, 5.14, 18.81], [1.262, 10.272, 21.994], [7.64, 1.781, 19.261], [7.925, 5.018, 21.515], [10.323, 6.768, 23.52], [7.568, 9.8, 13.202], [7.88, 6.772, 23.47], [6.22, 6.806, 19.787], [6.516, 3.266, 21.995], [0.337, 1.503, 19.291], [1.266, 3.272, 21.996], [3.805, 3.08, 19.375], [5.528, 3.221, 15.56], [7.927, 1.521, 21.514], [9.287, 3.004, 19.495], [7.884, 3.269, 23.471], [2.643, 4.492, 18.645], [3.925, 8.515, 23.093], [9.175, 8.519, 23.098], [10.176, 4.968, 19.562], [6.512, 6.766, 21.995], [9.178, 5.018, 23.099], [2.631, 6.771, 23.463], [3.93, 1.515, 23.095], [1.067, 6.612, 19.903], [3.469, 1.17, 19.003], [6.513, 10.267, 21.994], [0.146, 8.521, 21.708], [5.299, 8.177, 17.289], [4.436, 1.326, 17.354], [1.136, 8.686, 17.781], [9.22, 0.581, 18.402], [9.179, 1.521, 23.099], [2.269, 8.264, 19.309], [0.148, 1.524, 21.708], [2.676, 5.016, 21.51], [1.26, 6.77, 21.991], [1.771, 1.572, 17.998], [6.604, 0.002, 19.746], [0.146, 5.02, 21.706], [0.756, 1.14, 14.547], [3.053, 0.612, 12.655], [6.59, 3.413, 19.849], [4.192, 6.723, 16.872], [3.988, 2.618, 16.243], [4.975, 9.187, 14.722], [8.695, 6.06, 18.859], [0.752, 3.41, 14.705], [8.658, 9.957, 17.115], [1.576, 6.68, 11.782], [7.738, 5.413, 16.856], [4.047, 7.791, 14.405], [9.891, 4.242, 15.831], [7.345, 2.577, 17.463], [2.828, 7.453, 15.743], [6.139, 9.004, 15.934], [8.47, 7.062, 17.086], [10.448, 0.767, 12.583], [3.211, 6.6, 18.401], [9.609, 9.425, 15.699], [5.803, 1.157, 13.701]]}, "structure_after_r2SCAN": {"cell_angstrom": [10.5, 10.5, 29.0], "elements": "O O O O O Si Si Si Si O Si Si O O O O O O O O Si Si O O Si Si O O O O Si O O Si Si O O Si O O Si Si Si Si O Si O O O O O O Si Si O O O Si O O O O O Si O O O O O Si O O Hf O Hf Hf Hf Hf O O O O O O O O O O O Hf O O O O O O O O O O O O O O Hf Hf Hf O O O O O Hf Hf Hf O O O O O Hf Hf Hf Hf Hf Hf O Hf O Hf Hf O O O O O Hf Hf O O Hf O O O Ce O O Al Al O O O Al O O Al Ce O O Al Al O O O O", "tags": "011010011110010011100101011000111100001111111011100001110000000000111001221111211121211221222121121212211212212121211212122122221122111121222112111111111111111111111", "positions_angstrom": [[1.5, 6.109, 8.81], [4.458, 2.68, 12.137], [10.341, 8.047, 13.053], [9.453, 1.032, 5.484], [7.089, 10.695, 16.036], [4.208, 8.184, 6.489], [9.647, 2.476, 6.278], [9.384, 4.122, 10.73], [0.608, 7.934, 11.633], [3.761, 9.561, 10.659], [6.922, 4.488, 9.675], [3.072, 6.487, 8.677], [7.533, 4.379, 8.18], [3.385, 2.049, 14.57], [8.498, 3.562, 5.865], [2.8, 2.696, 7.803], [1.366, 9.329, 11.345], [10.277, 2.837, 11.044], [7.554, 6.708, 13.265], [9.347, 2.106, 7.842], [7.524, 4.675, 6.594], [4.198, 1.562, 13.275], [7.769, 8.031, 7.922], [3.672, 5.062, 12.038], [6.704, 9.218, 7.952], [-0.005, 6.548, 9.11], [9.043, 4.984, 12.081], [3.265, 4.152, 5.718], [8.193, 6.123, 6.209], [9.105, 8.671, 5.682], [2.521, 10.431, 11.207], [2.214, 1.154, 10.13], [9.247, 0.603, 10.016], [4.926, 4.13, 11.69], [9.963, 10.041, 5.995], [0.976, 9.902, 5.476], [5.645, 8.907, 6.767], [2.952, 1.328, 8.667], [5.99, 0.445, 11.109], [4.885, 6.621, 14.885], [7.529, 5.611, 12.105], [6.875, 0.543, 12.437], [9.561, 1.402, 11.425], [3.168, 6.547, 11.644], [9.844, 5.114, 9.54], [2.338, 2.895, 6.246], [8.111, 1.569, 12.225], [3.685, 6.73, 10.13], [7.182, 5.902, 10.512], [3.351, 7.867, 7.842], [0.69, 3.065, 6.114], [9.98, 10.101, 7.617], [4.397, 5.188, 6.357], [5.055, 10.22, 10.016], [5.928, 9.068, 9.345], [6.214, 4.691, 12.588], [5.934, 4.643, 6.154], [2.359, 10.478, 6.091], [3.961, 5.355, 7.925], [3.424, 9.337, 5.669], [2.252, 0.192, 7.723], [2.692, 1.472, 5.496], [4.458, 0.77, 8.931], [8.807, 7.499, 6.815], [10.143, 7.243, 7.679], [4.354, 6.725, 5.742], [10.205, 7.615, 10.306], [7.94, 3.446, 10.367], [5.41, 4.07, 10.117], [9.003, 0.622, 8.399], [7.481, 0.161, 7.969], [3.694, 7.687, 12.59], [3.836, 5.219, 22.724], [4.986, 3.468, 23.148], [6.322, 5.278, 15.088], [7.292, 2.206, 15.326], [0.903, 8.4, 15.634], [8.58, 8.365, 13.979], [10.236, 3.478, 23.152], [5.361, 5.544, 17.107], [7.929, 4.016, 14.515], [3.083, 4.232, 16.55], [2.544, 3.476, 23.099], [1.332, 10.574, 19.529], [5.307, 5.22, 21.334], [1.111, 3.598, 19.542], [7.324, 7.986, 15.487], [5.306, 8.721, 21.332], [10.233, 10.477, 23.147], [5.908, 8.869, 18.825], [7.791, 10.475, 23.098], [7.833, 8.725, 21.14], [5.307, 1.723, 21.329], [1.639, 10.024, 14.788], [2.541, 10.473, 23.095], [3.917, 9.688, 18.905], [9.784, 7.024, 15.667], [2.585, 1.728, 21.14], [0.537, 4.938, 17.464], [2.584, 8.727, 21.135], [9.353, 2.085, 15.457], [4.983, 10.472, 23.145], [4.981, 6.97, 23.147], [7.897, 8.744, 17.795], [6.773, 5.288, 18.465], [1.172, 10.478, 21.622], [7.547, 1.972, 18.923], [7.834, 5.224, 21.143], [10.232, 6.974, 23.148], [7.514, 9.68, 12.994], [7.79, 6.978, 23.098], [6.167, 6.962, 19.436], [6.425, 3.472, 21.622], [0.253, 1.727, 18.913], [1.175, 3.478, 21.624], [3.681, 3.257, 19.062], [5.535, 3.457, 15.229], [7.836, 1.727, 21.141], [9.195, 3.239, 19.097], [7.793, 3.475, 23.099], [2.584, 4.705, 18.345], [3.834, 8.721, 22.721], [9.084, 8.725, 22.726], [10.116, 5.181, 19.204], [6.421, 6.972, 21.623], [9.087, 5.224, 22.727], [2.54, 6.977, 23.091], [3.839, 1.721, 22.723], [1.002, 6.8, 19.537], [3.353, 1.344, 18.675], [6.422, 10.473, 21.622], [0.056, 8.727, 21.336], [5.223, 8.381, 17.019], [4.425, 1.556, 17.098], [1.024, 8.824, 17.483], [9.138, 0.774, 18.104], [9.088, 1.727, 22.727], [2.221, 8.465, 18.97], [0.057, 1.73, 21.336], [2.585, 5.222, 21.138], [1.17, 6.976, 21.619], [1.667, 1.779, 17.584], [6.511, 0.208, 19.404], [0.056, 5.226, 21.334], [0.847, 1.357, 14.482], [3.082, 0.58, 12.595], [6.484, 3.584, 19.506], [4.182, 6.871, 16.612], [4.031, 2.878, 16.006], [4.863, 9.43, 14.49], [8.642, 6.283, 18.516], [0.792, 3.565, 14.427], [8.585, 10.116, 16.872], [1.551, 6.613, 11.716], [7.728, 5.568, 16.511], [3.974, 8.002, 14.222], [9.863, 4.442, 15.492], [7.255, 2.81, 17.152], [2.764, 7.592, 15.525], [6.05, 9.253, 15.685], [8.394, 7.232, 16.874], [10.539, 0.781, 12.528], [3.21, 6.789, 18.145], [9.56, 9.608, 15.465], [5.861, 1.224, 13.585]]}, "run_times": ["melt and quench of 2 cells with the learned potential PET-MAD, 64 runs (165 atoms): 2,062 to 5,563 s each on 4 vCPUs (AMD EPYC, Intel Xeon).", "r²SCAN relaxation, 128 runs (165 atoms): 349 to 7,947 s each on 16 vCPUs (AMD EPYC, Intel Xeon).", "HSE06 single point, 4 runs (165 atoms): 695 to 924 s each on 16 vCPUs (AMD EPYC)."]}